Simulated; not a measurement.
{"formula": "Y2Rh3PtGe4", "space_group": "P-4m2", "property": "electric field gradients and quadrupole couplings", "method": {"name": "r²SCAN", "program": "dft", "known_error": "These runs use's own PAW data, which differ from the ground state's."}, "notes": ["The gradients are for atoms at rest. Vzz is the tensor's principal value of largest size. A coupling is the size of eQVzz/h, for the isotope's tabulated quadrupole moment Q (Stone, IAEA, INDC(NDS)-0833, 2021). A site's number counts its element's sites in the structure's order.", "Spin–orbit coupling is left out, which can move the gradients at and beside Pt. In our tests it moved some heavy elements' by next to nothing, and Bi's in Bi₂Se₃ by over half.", "We haven't compared a gradient at Pt with measurement, so the known error doesn't cover it."], "caution": "Some of these results are doubtful; see the notes after them.", "structure": {"cell": {"a": 4.159, "c": 10.208}, "sites": [["Y", "2g", 0, 0.5, 0.2582], ["Rh", "1a", 0, 0, 0], ["Rh", "2g", 0, 0.5, 0.6281], ["Pt", "1b", 0.5, 0.5, 0], ["Ge", "1c", 0.5, 0.5, 0.5], ["Ge", "1d", 0, 0, 0.5], ["Ge", "2g", 0, 0.5, 0.8618]], "relaxed_in": "r²SCAN", "starting_structure": "a calculated one from the Alexandria database"}, "values": {"sites": {"Y": {"Vzz_1e21_V_per_m2": 3.16, "asymmetry": 0.09}, "Rh1": {"Vzz_1e21_V_per_m2": -2.22, "asymmetry": 0.0}, "Rh2": {"Vzz_1e21_V_per_m2": -1.29, "asymmetry": 0.48}, "Pt": {"Vzz_1e21_V_per_m2": 2.22, "asymmetry": 0.0, "Vzz_axis": "along c"}, "Ge1": {"Vzz_1e21_V_per_m2": -6.23, "asymmetry": 0.0, "isotope": "73Ge", "quadrupole_coupling_size_MHz": 29.5, "highest_NQR_line_MHz": 4.92}, "Ge2": {"Vzz_1e21_V_per_m2": -6.39, "asymmetry": 0.0, "isotope": "73Ge", "quadrupole_coupling_size_MHz": 30.3, "highest_NQR_line_MHz": 5.05}, "Ge3": {"Vzz_1e21_V_per_m2": -5.99, "asymmetry": 0.32, "isotope": "73Ge", "quadrupole_coupling_size_MHz": 28.4, "highest_NQR_line_MHz": 4.69}}}, "ground_state": {"method": "r²SCAN", "program": "dft", "energy_above_hull_meV_per_atom": 51, "magnetic_order": "none"}, "notes_on_the_results": {"notes": ["At Pt, a coarser mesh of k-points changes the gradient by 5%.", "By Löwdin's projections in the DFT code, Pt's d orbitals hold 8.95 electrons, and dxy + dx²−y² − (dxz + dyz)/2 − dz² is −0.07, with z along the axis of Vzz. These counts move charge from anions to cations, so they compare only between sites with like neighbours, and to about 0.03 electron. A positive imbalance makes Vzz more positive, but uneven p orbitals, which aren't counted, often outweigh it.", "The gradient at Pt is what is left of large parts that cancel.", "At Y, Rh1, Rh2, Ge1, Ge2 and Ge3, a coarser mesh of k-points may change the gradient by up to a quarter, or by 0.04 × 10²¹ V/m² where it is small."]}, "run_times": {"this_property": ["r²SCAN single point with electric field gradients (10 atoms, 2,250 k-points): 2.8 min on 4 vCPUs (Intel Xeon).", "r²SCAN single point with electric field gradients on a coarser k-mesh as a check (10 atoms, 1,024 k-points): 2.0 min on 4 vCPUs (Intel Xeon).", "r²SCAN single point (10 atoms, 486 k-points): 36 s on 4 vCPUs (AMD EPYC).", "Together these used 22 vCPU-minutes."]}}